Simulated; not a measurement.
{"formula": "Sr5In4", "space_group": "C2/m", "property": "orbital make-up of the electronic states", "method": {"name": "r²SCAN, with Löwdin's projections of the states", "program": "our DFT code", "known_error": "In our tests on 61 crystals, our DFT code and VASP agreed within 0.05 eV on a centre and 1 point on a share nine times in ten, but another choice of orbitals often changes a share by 10 to 60% of itself, and typically moves a centre by 0.1 eV, or by 0.3 for an early metal's d and 0.7 for a metal's p."}, "notes": ["Our DFT code projects the states on free atoms' orbitals, made orthogonal by Löwdin's method, and our own script averages over energy, so counts and shares are approximate.", "A shell's centre is the mean energy of the middle 80% of its filled states, over all its element's atoms, and its marks are the means around their 10% and 90% points. Its count includes its share of the bonds, so a formally empty shell has one too.", "Energies are from the Fermi level, and states are counted down to −17 eV. A shell may have gaps between its marks, so its centre is a mean and needn't be a level. Weight in a distant band can pull a mark far out, and the centre too.", "Densities of states are of both spins, and are converged to about 5%, except beside narrow peaks and in dips. Those at the Fermi level are averaged over about 0.1 eV, so beside a steep edge they take in its tail.", "The rest of the states lies in shells that aren't named, such as most elements' outer s, or in no orbital, as between the atoms. Most metals' empty p shells aren't projected on, so their neighbours' counts and shares take in part of that weight.", "The empty d shell of Sr is projected on for the shares, and not for the counts.", "The d shell of Sr is wide enough to take in part of the neighbours' states, so its weight at the Fermi level can be too high.", "These states are calculated without spin–orbit coupling, which would split In 5p."], "structure": {"cell": {"a": 11.989, "b": 5.211, "c": 11.819, "beta": 113.89}, "sites": [["Sr", "2a", 0, 0, 0], ["Sr", "4i", 0.1036, 0, 0.3981], ["Sr", "4i", 0.2493, 0, 0.8284], ["In", "4i", 0.3884, 0, 0.3819], ["In", "4i", 0.4435, 0, 0.1649]], "relaxed_in": "r²SCAN", "starting_structure": "a calculated one from the Alexandria database"}, "values": {"filled_shells": {"In 5s": {"electrons_per_atom": 1.5, "centre_eV": -5.12, "lower_mark_eV": -6.6, "upper_mark_eV": -2.5}, "In 5p": {"electrons_per_atom": 3.0, "centre_eV": -1.14, "lower_mark_eV": -3.7, "upper_mark_eV": -0.2}}, "states_at_the_fermi_level_per_eV_per_atom": 0.72, "mean_states_per_eV_per_atom_in_ranges_from_the_fermi_level": {"−1.5 to 0 eV": 0.77, "−0.3 to 0 eV": 1.04, "0 to 0.3 eV": 0.64, "0 to 1.5 eV": 0.61}, "shares_at_the_fermi_level_percent": {"In 5p": 54, "Sr 4d": 40, "In 5s": 1, "the rest": 5}, "states_at_the_fermi_level_per_eV_per_atom_of_its_element": {"Sr 4d": 0.52, "In 5s": 0.016, "In 5p": 0.87}}, "ground_state": {"method": "r²SCAN", "program": "our DFT code", "energy_above_hull_meV_per_atom": 35, "magnetic_order": "none"}, "notes_on_the_results": {"notes": ["Within 1.5 eV of the Fermi level the density of states, per eV and atom and averaged over about 0.1 eV, is highest (1.13) at −0.20 eV. It stays above half of that from −1.23 to +0.42 eV. Within 1.5 eV of the Fermi level it is lowest (0.34) at +0.65 eV."]}, "run_times": {"this_property": ["Our DFT code, r²SCAN single point with density of states, 2 runs (9 atoms, 8×8×8 k-mesh, 14×14×14 k-mesh for the density of states): 1.7 to 2.4 min each on 16 vCPUs (AMD EPYC).", "Of these, the runs added for the analysis of the shells (methods run: r²SCAN) used 38 vCPU-minutes.", "Of these, the runs added for the analysis of the Fermi level (methods run: r²SCAN) used 27 vCPU-minutes.", "A calculation may also rest on runs that weren't added for it."]}}